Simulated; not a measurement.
{"formula": "Hf6Pd7Al16", "space_group": "Fm-3m", "property": "vacancy", "of": {"defect": "Pd vacancy", "site": ["Pd", "4a", 0, 0, 0], "charge": 0}, "method": {"name": "r²SCAN supercell, relaxed in a fixed cell", "program": "dft", "known_error": "In 25 pure metals the vacancy's energy was 0.3 eV from the measured one on average and up to 1.1 eV off; no alloy or metallic compound was checked, and of magnetic compounds only two oxides, whose O vacancies were 0.3 and 0.9 eV too high."}, "notes": ["It is in a supercell of 58 atoms that repeats every 8.7 Å.", "In the compound the chemical potential of Pd is at most its element's, and wherever it is lower, the vacancy costs less by as much.", "An element's sites are numbered in the order in which the structure lists them.", "The values leave out spin–orbit coupling."], "structure": {"cell": {"a": 12.313}, "sites": [["Hf", "24e", 0.3171, 0, 0], ["Pd", "4a", 0, 0, 0], ["Pd", "24d", 0, 0.25, 0.25], ["Al", "32f", 0.1202, 0.1202, 0.1202], ["Al", "32f", 0.3341, 0.3341, 0.3341]], "relaxed_in": "r²SCAN", "starting_structure": "a calculated one from the Materials Project"}, "values": {"formation_energy_with_its_atom_put_in_its_element_eV": 2.65, "the_same_with_no_atom_moved_eV": 2.88, "element_as": "fcc Pd (space group Fm-3m, ferromagnetic in r²SCAN, unlike the real metal; the moments lower that metal by about 10 meV per Pd atom)", "change_of_net_moment_muB": 0.0}, "ground_state": {"method": "r²SCAN", "program": "dft", "energy_above_hull_meV_per_atom": 0, "magnetic_order": "none"}, "notes_on_the_results": {"notes": ["Of the sites that DFT relaxed, the cheapest is Pd1.", "Relaxing moves the nearest atoms: 8 Al by 0.10 Å inwards.", "A learned potential (PET-OMat) gave DFT its first guesses, and found no other low minimum by pushing the atoms around this vacancy. Also relaxed: Pd2, 0.64 eV higher (its largest move is Al's 0.16 Å). That comparison is only on the relaxation's coarser k-points."]}, "run_times": {"this_property": ["The learned potential PET-OMat, relaxations of a supercell with a vacancy (57 atoms, 2 defect positions): 46 s on 16 vCPUs (AMD EPYC).", "r²SCAN relaxation in a fixed cell, 3 runs (25 k-points, 4 steps): from 18 s (58 atoms) to 36 s (57 atoms) on 16 vCPUs (AMD EPYC), summing to 74 s.", "r²SCAN single point, 8 runs: from 11 s (57 atoms, 25 k-points) to 56 s (57 atoms, 200 k-points) on 16 vCPUs (AMD EPYC), summing to 3.7 min.", "r²SCAN single point (29 atoms, 50 k-points): 23 s on 4 vCPUs (AMD EPYC).", "Together these used 93 vCPU-minutes.", "Its runs, timed or not, include those on the perfect crystal, but not any shared ones behind its element's energy."]}}